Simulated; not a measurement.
{"formula": "Ba2PdO3", "space_group": "Immm", "property": "surface energy and band edges", "of": {"face": "(1 1 0)", "terminations": ["Ba2PdO2, with O at 1.40 Å beneath it as cut", "O, with Ba2PdO2 at 1.40 Å beneath it as cut"]}, "method": {"name": "r²SCAN on a slab, with HSE06 for the band edges that are marked so", "program": "dft", "known_error": "In our tests on ten faces, ionisation energies were on average 0.4 eV off in HSE06 and 0.8 in r²SCAN, and up to 1.1 and 1.7 too low (MgO), and seven faces' affinities 0.3 and 0.4 eV off on average, and up to 0.9 and 1.2; the surface energy is untested."}, "notes": ["The band edges given are the crystal's own.", "The surface stress is rough: in our test on one face of a metal, it went from 0.8 to 1.9 N/m with the mesh and the thickness.", "The cut breaks 16.0 Ba–O (2.73 to 2.81 Å) and 2.7 Pd–O (2.05 Å) bonds per nm², for the two new faces together.", "The slab's two sides differ, so its energy and stress are their means, and any pair of numbers is in the order of the terminations.", "The slab is bare and stoichiometric. A learned potential (PET-OMat) chose its cut and starting positions, from which r²SCAN relaxed it, with its middle held. A reconstruction may have been missed."], "caution": "Some of these results are doubtful; see the notes after them.", "values": {"mean_surface_energy_J_per_m2": 0.89, "ionisation_energy_eV": [2.87, 4.44], "electron_affinity_eV": [2.57, 4.15], "ionisation_energy_hse06_eV": [3.2, 5.39], "electron_affinity_hse06_eV": [1.52, 3.71], "work_function_eV": [2.85, 4.42], "mean_tensile_surface_stress_averaged_over_directions_N_per_m": 0.8, "outer_atoms_move_out_from_slab_middle_A": [{"Ba": -0.05, "O": -0.09, "Pd": -0.1}, {"O": -0.38}]}, "structure": {"cell": {"a": 3.847, "b": 4.102, "c": 13.313}, "sites": [["Ba", "4i", 0, 0, 0.3546], ["Pd", "2a", 0, 0, 0], ["O", "2d", 0.5, 0, 0.5], ["O", "4i", 0, 0, 0.1546]], "relaxed_in": "r²SCAN", "starting_structure": "a measured one from the Crystallography Open Database", "slab": {"atoms": 42, "thickness_A": 19.6, "surface_cell": {"a": 5.62, "b": 7.23, "gamma": 112.9}}}, "ground_state": {"method": "r²SCAN", "program": "dft", "energy_above_hull_meV_per_atom": 0, "magnetic_order": "none"}, "notes_on_the_results": {"notes": ["The slab has no gap, because its faces have states of their own or charge passes between them. Moments or a larger reconstruction could open a gap and lower the energy.", "HSE06 was run on a mesh that is coarse for a slab with no gap, so its band edges are less sure.", "HSE06 changes the step in potential across the face by 0.6 eV, far more than usual, so its band edges are less sure.", "Another cut of this face gives 0.87 J/m².", "The remaining notes are on the crystal's structure and ground state.", "In r²SCAN, a gap as narrow as this crystal's is often half the real one, or less."]}, "run_times": {"this_property": ["The learned potential PET-OMat, first guess at the structure, which DFT may not use (6 atoms): 8 s on 4 vCPUs (Intel Xeon).", "The learned potential PET-OMat, screening and relaxations of candidate slabs, 3 runs (at most 128 atoms): from 24 s (1 face) to 2.8 min (12 faces) on 16 vCPUs, summing to 3.7 min.", "r²SCAN relaxation in a fixed cell (12 atoms, 36 k-points, cell with vacuum, 4 steps): 19 s on 4 vCPUs (AMD EPYC).", "r²SCAN relaxation in a fixed cell, 9 runs (cell with vacuum): from 15 s (18 atoms, 36 k-points, 4 steps) to 1.9 min (84 atoms, 21 k-points, 5 steps) on 16 vCPUs (AMD EPYC), summing to 9.1 min.", "r²SCAN single point, 7 runs: from 9 s (12 atoms, 20 k-points, cell with vacuum) to 24 s (24 atoms, 16 k-points, cell with vacuum) on 4 vCPUs (AMD EPYC), summing to 1.9 min.", "r²SCAN single point, 12 runs: from 15 s (6 atoms, 2,400 k-points) to 3.0 min (84 atoms, 50 k-points, cell with vacuum) on 16 vCPUs (AMD EPYC), summing to 13 min.", "r²SCAN single point with band energies, 3 runs (cell with vacuum): from 18 s (18 atoms, 56 k-points, bands at 39 k-points) to 3.2 min (84 atoms, 50 k-points, bands at 18 k-points) on 16 vCPUs (AMD EPYC), summing to 4.3 min.", "r²SCAN single point with band energies, 2 runs (6 atoms, bands at 1 k-point): 7 s (147 k-points) and 7 s (243 k-points) on 4 vCPUs (AMD EPYC).", "HSE06 single point with band energies (6 atoms, 147 k-points, bands at 4 k-points): 14 s on 16 vCPUs (AMD EPYC).", "HSE06 single point, 3 runs (cell with vacuum): from 55 s (12 atoms, 20 k-points) to 40 min (30 atoms, 16 k-points) on 16 vCPUs (AMD EPYC), summing to 47 min.", "HSE06 single point (60 atoms, 8 k-points, cell with vacuum): 91 min on 32 vCPUs (AMD EPYC).", "Together these used 69 vCPU-hours.", "These runs were for 4 cuts of its faces together."]}}